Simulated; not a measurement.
{"formula": "AlP", "space_group": "F-43m", "property": "the elastic constants, and the bulk, shear and Young's moduli, in a hybrid", "method": {"name": "small strains in a hybrid, starting from the crystal as relaxed in r²SCANh", "program": "dft", "run_in": "r²SCANh", "as_run": ["The DFT code strained the relaxed crystal in r²SCANh. Its stresses are corrected for a coarse k-mesh by runs of r²SCAN."], "in_general": "The crystal is strained slightly along each independent direction, in the hybrid that relaxed it and its own magnetic order. Each cell's atoms are relaxed on a coarse k-mesh, and r²SCAN's change of stress on a fine one corrects for that, except in a magnetic or correlated insulator, or where a strain nearly closes r²SCAN's gap. The moduli are Hill's means at 0 K. The DFT code relaxes the crystal and each strained cell's atoms, and gives the stresses. Our own scripts combine them and fit the constants."}, "notes": ["The DFT code strained the relaxed crystal in r²SCANh. Its stresses are corrected for a coarse k-mesh by runs of r²SCAN."], "values": {"bulk_modulus_in_GPa": 92, "shear_modulus_in_GPa": 53, "Young's_modulus_in_GPa": 132}, "structure": {"cell": {"a": 5.475}, "sites": [["Al", "4a", 0, 0, 0], ["P", "4c", 0.25, 0.25, 0.25]], "relaxed_in": "r²SCANh", "starting_structure": "a measured one from the Crystallography Open Database"}, "notes_on_the_results": {"notes": ["Elastic constants in GPa (atoms relaxed under strains of about 1%): C₁₁ = 139, C₁₂ = 67.9, C₄₄ = 68.0.", "A polycrystal, by Hill's mean: bulk modulus 91.8 GPa, shear modulus 52.5 GPa, Young's modulus 132 GPa, Poisson's ratio 0.26.", "Held at the hybrid's lattice and not its own, and with its atoms relaxed, r²SCAN gives a bulk modulus of 91.3 GPa and a shear modulus of 51.6 GPa."]}, "run_times": {"this_calculation": ["r²SCAN relaxation in a fixed cell for the elastic constants, 3 runs (2 atoms, 432 k-points): from 4 s (1 step) to 7 s (3 steps) on 4 vCPUs (AMD EPYC), summing to 18 s.", "r²SCANh relaxation in a fixed cell for the elastic constants, 2 runs (2 atoms, 5×5×5 k-mesh, 2 steps): 16 s each on 16 vCPUs (AMD EPYC).", "r²SCAN single point for the elastic constants, 4 runs (2 atoms): from 1 s (5×5×5 k-mesh) to 2 s (432 k-points) on 4 vCPUs (AMD EPYC), summing to 5 s.", "Together these used 10 vCPU-minutes."]}}